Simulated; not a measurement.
{"formula": "ScTi5Ru6", "space_group": "Immm", "property": "optical response and colour of a metal", "method": {"name": "r²SCAN", "program": "dft", "known_error": "In our tests on 21 metals, its reflectance near 633 nm missed the measured one by 4 percentage points in the median, but by 19 to 28 in copper, TiN and AuAl₂, and in an earlier test by 38 in VN."}, "notes": ["The spectrum is that of independent particles, without local fields or spin–orbit coupling. The free electrons' damping isn't calculated, but taken as 0.1 eV. The transitions between bands are smeared by 0.1 eV, and their lifetimes, which would smooth peaks and dips, are left out.", "A reflectance is a flat surface's at normal incidence, and the colour is that of its mirror reflection in daylight. They and ε are means over polarisations. The film is free-standing and has that mean ε, and the sunlight is AM1.5G. The sphere is far smaller than the wavelength, and a value for a range is a mean over photon energy.", "The lowest plasmon is taken as the first energy at which ε₁ rises through zero with an ε₂ under 2, or under 5 if that zero is sharp. The strongest peak of energy loss can lie far higher. Over 8 eV ε₁ often grazes zero, so the plasmon can be many eV wide, and another zero could have counted. Its energy hasn't been tested against measurement."], "values": {"unscreened_plasma_energy_of_free_electrons_eV": 4.64, "least_unscreened_plasma_energy_over_polarisations_eV": 4.51, "polarisation_of_plasmon_and_onset": "none, as they are those of the mean ε", "lowest_plasmon_eV": 10.93, "interband_onset_eV": null, "reflectance_percent": {"450 nm": 60, "550 nm": 59, "633 nm": 59, "650 nm": 59}, "permittivity_at_633_nm": {"ε1": 19, "ε2": 38}, "interband_ε2": {"0.5 eV": 13, "0.75 eV": 15, "1 eV": 8.1, "1.25 eV": 12, "1.5 eV": 20, "2 eV": 38, "3 eV": 28, "5 eV": 14}, "colour_CIELAB": {"L*": 81, "a*": 0, "b*": -1, "C*": 1}, "sunlight_absorbed_by_an_opaque_piece_percent": 44, "daylight_through_a_10_nm_film_percent": 11, "width_of_hyperbolic_range_eV": 0.0, "absorption_of_a_small_sphere_in_water_um2_per_um3": {"400 to 700 nm": 7.1, "700 to 1350 nm": 2.9}, "mean_interband_ε2_from_800_to_2500_nm": 13}, "structure": {"cell": {"a": 4.365, "b": 6.176, "c": 13.092}, "sites": [["Sc", "2a", 0, 0, 0], ["Ti", "2d", 0.5, 0, 0.5], ["Ti", "4i", 0, 0, 0.3338], ["Ti", "4j", 0.5, 0, 0.1679], ["Ru", "4h", 0, 0.243, 0.5], ["Ru", "8l", 0, 0.2534, 0.1694]], "relaxed_in": "r²SCAN", "starting_structure": "a calculated one from the Alexandria database"}, "ground_state": {"method": "r²SCAN", "program": "dft", "energy_above_hull_meV_per_atom": 4, "magnetic_order": "none"}, "notes_on_the_results": {"notes": ["The free electrons' plasma energy is 4.64 eV (4.7 along a, 4.8 along b and 4.5 along c). The mean ε₁ first rises through zero at 0.91 eV, but with an ε₂ of 12 that is too damped to count as a plasmon. The lowest zero that is sharp, or has little loss, is the plasmon at 10.93 eV.", "Up to 8 eV, the mean ε₂ of the transitions between bands has a local peak of 38 at 2.0 eV. It is already over 1 at 0.3 eV, the lowest energy that is looked at, so no onset is given. A clear window, in which it stays under 1 just above the plasmon, is looked for only where the plasmon lies under 5 eV.", "Between 0.5 and 5 eV, a small sphere of it in water absorbs with its most prominent peak at 0.91 eV, where its cross-section for each volume is 7.6 μm² per μm³ and ε is −0.46 + 12i for the polarisation that absorbs most. By 5 eV that cross-section has risen further, to 32. The sphere's plasmon needs ε₁ near −3.5 and a small ε₂.", "From 2.79 eV to 3.37 eV, ε₁ is negative for one polarisation and positive for another. But to count as hyperbolic it has to be larger in size than ε₂ in both, and no such range is 0.05 eV wide. Within that stretch it comes nearest at 3.28 eV, where ε is −0.69 + 25i along a, −0.55 + 26i along b and 0.81 + 26i along c."]}, "run_times": {"this_property": ["r²SCAN single point with independent-particle optics (12 atoms, 320 k-points, 160-point k-mesh for the optics, 199 bands, k·p interpolation between the k-points): 3.8 min on 4 vCPUs (AMD EPYC)."]}}